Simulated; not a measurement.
{"formula": "ScZr2Ru", "space_group": "P4mm", "property": "electric field gradients and quadrupole couplings", "method": {"name": "r²SCAN", "program": "dft", "known_error": "In our tests on 74 crystals, 83 quadrupole couplings of various elements lay typically 10% from the measured ones, and within 25% four times in five, though small ones can be far off."}, "notes": ["The gradients are for atoms at rest. Vzz is the tensor's principal value of largest size. A coupling is the size of eQVzz/h, for the isotope's tabulated quadrupole moment Q (Stone, IAEA, INDC(NDS)-0833, 2021). A site's number counts its element's sites in the structure's order."], "caution": "Some of these results are doubtful; see the notes after them.", "values": {"sites": {"Sc": {"Vzz_1e21_V_per_m2": 0.24, "asymmetry": 0.0, "Vzz_axis": "along c", "isotope": "45Sc", "quadrupole_coupling_size_MHz": 1.29, "highest_NQR_line_MHz": 0.276}, "Zr1": {"Vzz_1e21_V_per_m2": 1.18, "asymmetry": 0.0, "isotope": "91Zr", "quadrupole_coupling_size_MHz": 5.03, "highest_NQR_line_MHz": 1.51}, "Zr2": {"Vzz_1e21_V_per_m2": 1.04, "asymmetry": 0.0, "isotope": "91Zr", "quadrupole_coupling_size_MHz": 4.42, "highest_NQR_line_MHz": 1.33}, "Ru": {"Vzz_1e21_V_per_m2": 2.64, "asymmetry": 0.0, "isotope": "101Ru", "quadrupole_coupling_size_MHz": 29.4, "highest_NQR_line_MHz": 8.81}}}, "structure": {"cell": {"a": 3.256, "c": 7.707}, "sites": [["Sc", "1a", 0, 0, 0], ["Zr", "1a", 0, 0, 0.4071], ["Zr", "1b", 0.5, 0.5, 0.6828], ["Ru", "1b", 0.5, 0.5, 0.2006]], "relaxed_in": "r²SCAN", "starting_structure": "a calculated one from the Alexandria database"}, "ground_state": {"method": "r²SCAN", "program": "dft", "energy_above_hull_meV_per_atom": 45, "magnetic_order": "none"}, "notes_on_the_results": {"notes": ["At Zr1, Zr2 and Ru, a coarser mesh of k-points may change the gradient by up to a quarter, or by 0.04 × 10²¹ V/m² where it is small."]}, "run_times": {"this_property": ["r²SCAN single point with electric field gradients (4 atoms, 12,500 k-points): 34 s on 16 vCPUs (Intel Xeon).", "r²SCAN single point with electric field gradients (4 atoms, 4,732 k-points): 18 s on 4 vCPUs (AMD EPYC).", "Together these used 10 vCPU-minutes."]}}